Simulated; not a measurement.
{"material": "amorphous Si₉₅Zr₅ oxide", "nominal_atomic_percent": {"O": 66.67, "Si": 31.67, "Zr": 1.67}, "how_its_cells_were_made": "The learned potential PET-MAD-S 1.6 cooled 6 melts of about 99 atoms (starting temperature 4400 to 4500 K) at 96 to 99 K/ps, with its pressure corrected to DFT's, to 45% of their starting temperature, and then to 300 K in a few ps. VASP, in r²SCAN+rVV10 without spin, then relaxed each glass's atoms and volume at 0 K. Springs kept the hot anions from pairing. So fast a quench leaves more disorder than a real glass has, and the composition may really crystallise or unmix.", "cell": "Number 4 of 6. One cell's values scatter about the glass's.", "atoms_in_the_cell": {"O": 66, "Si": 31, "Zr": 2}, "structure": {"method": "A learned potential's quench, last relaxed in r²SCAN+rVV10 by our DFT code.", "cubic_cell_side_angstrom": 11.655, "positions_angstrom": {"O": [[9.49, 9.14, 9.24], [0.08, 5.5, 9.8], [9.94, 5.05, 5.44], [5.35, 1.62, 0.88], [9.49, 7.6, 5.55], [6.99, 7.04, 3.82], [7.9, 5.89, 6.83], [5.39, 9.16, 10.52], [2.0, 4.27, 11.25], [0.38, 9.11, 11.31], [10.37, 6.44, 7.67], [8.21, 9.23, 2.4], [7.4, 4.72, 11.42], [9.99, 11.07, 1.86], [2.82, 9.28, 10.29], [2.53, 9.28, 7.28], [0.89, 8.14, 8.97], [7.6, 4.99, 2.3], [11.62, 8.9, 6.61], [7.75, 2.54, 1.25], [5.77, 4.39, 6.42], [7.23, 1.01, 10.8], [9.08, 9.83, 6.76], [8.4, 11.34, 3.89], [11.58, 3.11, 4.94], [9.07, 5.79, 9.81], [2.93, 6.81, 6.57], [8.12, 3.26, 6.97], [4.61, 7.84, 8.35], [10.31, 1.75, 6.84], [9.76, 0.05, 10.63], [0.55, 3.18, 1.47], [7.35, 11.58, 1.48], [0.14, 5.68, 0.77], [11.4, 0.61, 4.59], [7.19, 0.63, 6.08], [4.67, 8.67, 5.85], [9.74, 4.13, 1.11], [6.45, 7.5, 1.57], [3.15, 4.21, 6.27], [11.25, 5.0, 3.19], [1.96, 6.89, 11.02], [8.93, 2.0, 9.12], [6.42, 1.5, 4.04], [10.56, 9.57, 4.4], [6.59, 6.89, 9.99], [5.04, 5.52, 2.45], [0.45, 10.62, 8.55], [7.0, 8.89, 8.33], [1.4, 10.32, 2.3], [9.14, 2.04, 4.57], [4.55, 3.62, 4.17], [3.39, 9.6, 3.75], [3.63, 0.06, 2.15], [6.87, 4.59, 8.85], [7.99, 11.24, 8.72], [0.88, 5.48, 5.53], [10.33, 3.95, 8.3], [5.96, 9.47, 3.62], [2.73, 1.89, 0.49], [4.84, 11.22, 5.24], [4.75, 1.99, 6.18], [2.96, 3.99, 2.08], [3.04, 5.73, 4.12], [3.69, 9.33, 1.09], [4.07, 11.4, 11.22]], "Si": [[10.63, 1.85, 5.24], [8.47, 10.82, 2.35], [2.49, 5.57, 5.65], [9.41, 6.24, 6.38], [10.19, 9.02, 5.87], [1.52, 8.34, 10.46], [3.95, 0.85, 0.76], [11.35, 4.69, 4.76], [4.55, 3.55, 5.79], [3.88, 4.7, 3.18], [4.05, 9.78, 11.2], [6.92, 8.41, 2.88], [7.14, 4.52, 7.25], [6.92, 1.28, 0.7], [2.08, 3.31, 0.91], [1.04, 5.57, 11.09], [9.42, 2.72, 7.79], [11.21, 4.47, 1.67], [8.47, 0.64, 9.84], [5.9, 8.19, 9.3], [7.48, 5.53, 10.02], [8.37, 9.75, 8.23], [7.89, 1.02, 4.63], [6.5, 6.14, 2.51], [3.7, 8.15, 7.04], [8.13, 4.09, 1.07], [4.73, 9.73, 4.64], [0.99, 9.28, 7.79], [10.39, 5.43, 8.94], [3.01, 10.21, 2.3], [5.69, 0.91, 5.42]], "Zr": [[10.9, 10.2, 10.08], [11.39, 10.85, 3.23]]}}, "density": {"method": "The volume that VASP's r²SCAN+rVV10 gave after the learned potential's quench.", "known_error": "It was 4% from the measured density (root mean square) in 45 oxide glasses and dense films.", "g_per_cm3": 2.21}, "thermal_conductivity": {"method": "Calculated by the harmonic theory of Allen and Feldman, in r²SCAN+rVV10 without spin, by our plane-wave PAW DFT code. That relaxed the cell's atoms again at its volume, to 0.003 eV/Å, and found its force constants by perturbation theory, at 500 eV and Γ. They were interpolated to 4×4×4 wavevectors, with the long-ranged forces of the Born charges. A mode's diffusivity sums its couplings to the others by the heat flux, and we gave that sum's delta function a Gaussian's standard deviation of 1.5 meV, which is four spacings of the lower half of the modes. The modes have Bose–Einstein statistics, and the structure is frozen at every temperature. Anharmonicity, the long free paths of sound waves, any electrons' heat and a film's interfaces are left out.", "known_error": "It usually reads low, and it failed its check on films. For about 55 bulk oxide glasses at room temperature, it gave a median 0.8 of the measured value, and 0.65 to 1.1 for eight in ten. About a quarter of those were measured as diffusivities, which we multiplied by our own heat capacities. For 19 oxide and nitride films the median was 0.8 too, but that range was 0.5 to 1.6, and it predicted the changes between one laboratory's films no better than assuming none. In–Zn and In–Ga–Zn oxides read 0.45 to 0.75, and no oxide of Hf or Zr could be checked. Other temperatures are nearly unchecked, and the cold values can be much lower still, as Si₃N₄'s was at 100 K.", "at_300_k_w_per_m_k": 0.863, "along_x_y_and_z_at_300_k_w_per_m_k": [0.89, 0.911, 0.787], "by_temperature_w_per_m_k": {"100 K": 0.456, "150 K": 0.616, "200 K": 0.725, "250 K": 0.804, "300 K": 0.863, "400 K": 0.944, "500 K": 0.996, "600 K": 1.03}}, "dielectric_response": {"method": "Perturbation theory in r²SCAN+rVV10 by our DFT code, on a shifted 2×2×2 mesh, with the ions' part from the harmonic modes at Γ. One soft mode can dominate that part in a cell.", "known_error": "These weren't themselves checked against measurements. In 356 oxide cells both constants were a median 2% above those of a method in VASP, whose static constant erred by about 25% against measured oxides. That one was 1.6 to 1.8 times too high for five of nine films with much La or Zr, and only 0.4 to 0.6 of the four highest measured constants, those of Nb₂O₅, SrTa₂O₆, LaLuO₃ and a bismuth borate.", "electronic_dielectric_constant": 2.13, "static_dielectric_constant": 3.78, "mean_born_charges_e": {"O": -1.61, "Si": 3.18, "Zr": 3.74}}, "run_times": ["r²SCAN+rVV10 relaxation, perturbation theory with a field and Allen–Feldman sums in our DFT code (99 atoms): 445 s on 16 vCPUs (AMD EPYC)."]}